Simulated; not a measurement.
{"formula": "Sc2Ge2O7", "space_group": "C2/m", "property": "a calculation that gave no result", "of": {"calculation": "band gap's change with temperature"}, "method": {"name": "the non-adiabatic theory of Allen, Heine and Cardona, with r²SCAN's electrons and harmonic phonons from displaced atoms in a supercell", "program": "VASP 6.6.1, and our DFT code for the ground state and the response to a field"}, "notes": ["The remaining notes are on the crystal's structure and ground state.", "The gap in r²SCAN is typically 20 to 30% too narrow, by our tests."], "structure": {"cell": {"a": 6.567, "b": 8.7, "c": 4.921, "beta": 102.69}, "sites": [["Sc", "4g", 0, 0.3094, 0], ["Ge", "4i", 0.2368, 0, 0.4037], ["O", "2c", 0, 0, 0.5], ["O", "4i", 0.4128, 0, 0.7295], ["O", "8j", 0.2382, 0.1669, 0.2045]], "relaxed_in": "r²SCAN", "starting_structure": "a calculated one from the Open Quantum Materials Database"}, "ground_state": {"method": "r²SCAN", "program": "our DFT code", "energy_above_hull_meV_per_atom": 10, "magnetic_order": "none"}, "notes_on_the_results": {"notes": ["In r²SCAN it has an imaginary phonon, of 5i meV, away from Γ, so there are no harmonic vibrations to average over. So soft a mode depends on the functional and the meshes, and needn't mean that the crystal distorts.", "The remaining notes are on the crystal's structure and ground state.", "The crystal lies 10 meV per atom above another structure of this formula, one from the Materials Project in space group Fd-3m."]}, "run_times": {"this_calculation": ["Our DFT code, r²SCAN single point (11 atoms, 80 k-points): 11 s on 4 vCPUs (Intel Xeon).", "Our DFT code, r²SCAN DFPT permittivity and Born charges with their ground state (11 atoms, 80 k-points, 128-point k-mesh for the field's response in a reduced basis): 1.7 min on 16 vCPUs (AMD EPYC).", "The learned potential PET-OMAD, relaxation, and quasi-harmonic phonons in supercells (11-atom unit cell): 2.3 min on 4 vCPUs (AMD EPYC).", "The learned potential PET-MAD, relaxation, and quasi-harmonic phonons in supercells (11-atom unit cell): 3.4 min on 4 vCPUs (AMD EPYC)."]}}